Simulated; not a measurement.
{"material": "amorphous Si₇₁H₂₀O₉ at 2.176 g/cm³", "family": "covalent amorphous films", "design": {"base": "Si", "second": "O", "second_percent": 9, "third": "H", "third_percent": 20, "fourth": null, "fourth_percent": 0, "packing": 96}, "nominal_atomic_percent": {"H": 20.0, "O": 9.0, "Si": 71.0}, "method": "One cell of this glass, which learned potentials quenched from the melt and DFT then relaxed. One cell's values scatter about the glass's. Springs hindered gas molecules from forming while it was hot, and O from bonding to C or H. The density is an input. So fast a quench leaves far more dangling bonds than a real film has, and the composition may really crystallise or unmix. VASP then calculated the cells in r²SCAN+rVV10 at one k-point, without spin. A cell counts as relaxed if no force is over 0.15 eV/Å. A learned potential proposes how the ions follow a strain or a field, and directions in which it slides are pinned. That can leave one cell's modulus a fifth too high. The moduli are Voigt's averages, an upper bound. Neighbours are counted within 0.4 Å of the sum of their covalent radii but not across four-membered rings, and their means are over the atoms other than hydrogen. The mean bond length averages each kind of bond's median, and leaves out bonds to hydrogen. The formation energy is from the elements' crystals and molecules, whose runs had their own cutoff and k-meshes, with no correction. The electrons' responses are plain r²SCAN's. The spectrum is of independent electrons on a finer mesh, with the empty bands raised by HSE06's shift. The index is at 633 nm, from ε∞ in a finite field, with that spectrum's dispersion. A defect's absorption can pull a cell's index below √ε∞.", "check_against_measurements": {"summary": "Against measurements on deposited films, at their measured densities, this method's mean error, and its root-mean-square error in a change, were: Young's modulus 15% high and 31% (9 cases, and 4 with no value); index 31% high and 76% (10 cases, and 7 with no value); dielectric constant κ 4% low and 23% (13 cases, and 1 with no value). Over amorphous materials of all sorts, they were 1% high and 2% for 50 bond lengths, and 1% high and 13% for 53 coordination numbers. The index did no better than predicting no change. No formation energy or thermal conductivity was compared.", "properties": {"Young's modulus": {"bar": "missed, with an error in a change of 31%, against a bar of 22% and 143% for predicting no change", "least_change_taken_as_resolved": "37%"}, "dielectric constant κ": {"bar": "missed, with an error in a change of 23%, against a bar of 15% and 40% for predicting no change", "least_change_taken_as_resolved": "27%"}, "mean bond length": {"bar": "missed, with an error in a change of 2.7% among films, against a bar of 2% and 22% for predicting no change", "least_change_taken_as_resolved": "4%"}, "mean coordination number": {"bar": "missed, with an error in a change of 13% (15% among films), against a bar of 10% and 69% for predicting no change", "least_change_taken_as_resolved": "17%"}}, "failed": {"refractive index": "an error in a change of 76%, against a bar of 3.5% and 18% for predicting no change"}}, "atoms_in_the_cell": {"H": 24, "O": 11, "Si": 85}, "density_g_per_cm3": 2.176, "youngs_modulus_gpa": 93.679, "mean_coordination": 3.76, "mean_bond_length_angstrom": 2.255, "formation_energy_ev_per_atom": -0.189, "pressure_gpa": 1.492, "static_dielectric_constant": 11.792, "refractive_index": 3.648, "bulk_modulus_gpa": 61.039, "shear_modulus_gpa": 37.646, "electronic_dielectric_constant": 9.989, "hse06_gap_between_levels_at_gamma_ev": 1.271, "failures": [], "structure_from_the_learned_potential": {"cubic_cell_side_angstrom": 12.545, "positions_angstrom": {"H": [[0.323, 10.945, 2.259], [0.256, 3.48, 12.401], [11.503, 0.411, 0.135], [9.503, 9.09, 2.167], [9.85, 3.515, 11.573], [8.263, 6.659, 1.833], [8.532, 10.192, 10.191], [4.254, 12.365, 1.467], [8.554, 3.941, 2.934], [2.782, 1.561, 1.381], [6.398, 6.881, 12.11], [9.878, 10.911, 0.718], [7.988, 4.783, 6.243], [7.572, 7.822, 10.244], [4.717, 8.846, 1.571], [0.974, 0.188, 1.25], [1.836, 6.732, 10.536], [10.21, 7.671, 10.572], [3.946, 2.12, 12.37], [2.671, 9.062, 3.125], [11.638, 4.729, 10.621], [1.624, 11.371, 3.933], [4.208, 5.783, 11.669], [2.886, 5.337, 0.957]], "O": [[10.03, 5.867, 12.513], [11.646, 8.662, 3.896], [11.502, 4.313, 1.464], [0.665, 6.531, 3.674], [8.313, 5.34, 10.674], [7.98, 4.29, 0.502], [0.562, 8.396, 1.756], [1.873, 8.468, 12.043], [11.795, 8.991, 12.048], [0.037, 6.505, 0.088], [11.066, 6.783, 2.185]], "Si": [[1.538, 3.353, 3.132], [0.443, 8.106, 0.157], [11.935, 5.406, 9.327], [4.553, 12.181, 8.045], [10.961, 8.508, 5.406], [7.853, 10.658, 8.89], [3.643, 10.968, 6.277], [9.068, 4.704, 11.932], [11.33, 5.817, 0.907], [5.293, 3.535, 7.332], [1.325, 10.517, 9.489], [9.709, 11.889, 5.909], [11.087, 0.917, 1.497], [10.917, 2.52, 4.357], [8.499, 0.611, 11.523], [7.898, 7.609, 4.806], [7.977, 5.171, 9.065], [12.543, 2.032, 7.881], [5.616, 10.733, 9.451], [3.762, 6.139, 4.054], [11.928, 11.728, 5.278], [5.053, 1.852, 3.871], [6.152, 9.115, 1.91], [11.196, 10.18, 11.039], [11.205, 3.915, 7.694], [7.093, 1.954, 5.088], [11.097, 4.573, 5.467], [7.156, 7.13, 2.696], [6.253, 10.849, 3.427], [0.675, 5.1, 4.54], [5.25, 2.836, 12.342], [6.21, 8.086, 6.44], [5.459, 11.695, 11.564], [8.713, 1.186, 1.239], [6.311, 1.225, 10.976], [1.634, 5.834, 9.378], [9.136, 12.417, 8.107], [11.825, 9.538, 8.815], [7.782, 3.31, 1.814], [9.791, 10.543, 2.233], [4.537, 4.541, 10.918], [4.661, 8.664, 9.939], [10.876, 7.44, 9.26], [3.257, 4.694, 2.251], [1.942, 0.86, 0.353], [2.562, 6.922, 7.501], [6.484, 8.072, 11.225], [6.79, 4.182, 5.579], [6.908, 9.99, 12.448], [8.095, 8.925, 7.441], [11.71, 11.598, 2.906], [9.113, 6.905, 7.905], [12.283, 7.593, 2.898], [5.426, 3.454, 2.195], [8.98, 9.689, 5.426], [2.167, 9.033, 6.39], [2.701, 9.504, 11.033], [9.058, 3.187, 8.375], [3.167, 3.1, 6.546], [5.626, 5.169, 8.934], [2.649, 12.485, 9.284], [8.184, 12.066, 2.819], [2.546, 5.272, 5.876], [2.296, 1.834, 4.767], [9.072, 0.991, 4.409], [9.789, 1.438, 9.809], [9.003, 10.817, 11.731], [7.71, 1.551, 7.336], [12.07, 1.279, 10.052], [5.934, 5.385, 3.695], [12.478, 9.799, 6.557], [3.323, 8.463, 4.318], [0.968, 2.549, 11.503], [4.588, 12.336, 2.918], [2.818, 12.128, 4.394], [9.798, 6.508, 5.709], [0.053, 1.365, 5.641], [5.8, 1.562, 8.595], [11.961, 2.928, 2.264], [5.172, 9.686, 5.142], [2.215, 2.196, 8.46], [2.471, 3.768, 10.143], [3.108, 11.828, 11.576], [0.215, 11.862, 11.062], [4.773, 7.171, 8.106]]}}, "structure_relaxed_by_dft": {"cubic_cell_side_angstrom": 12.545, "positions_angstrom": {"H": [[0.572, 10.904, 2.274], [0.268, 3.526, 12.381], [11.747, 0.318, 0.16], [9.628, 8.951, 2.176], [9.751, 3.366, 11.663], [8.306, 6.657, 1.856], [8.621, 10.012, 10.16], [4.334, 12.251, 1.413], [8.649, 3.631, 3.028], [2.925, 1.768, 1.4], [6.254, 6.925, 12.211], [9.96, 10.75, 0.692], [7.921, 4.958, 6.17], [7.548, 7.717, 10.332], [4.764, 8.867, 1.606], [1.148, 0.33, 1.356], [1.745, 6.74, 10.534], [10.227, 7.656, 10.677], [3.98, 2.279, 12.301], [2.64, 9.143, 3.123], [11.609, 4.658, 10.612], [2.021, 11.604, 3.623], [4.115, 5.882, 11.557], [2.408, 5.535, 0.947]], "O": [[9.83, 5.719, 0.035], [11.522, 8.581, 3.906], [11.426, 4.225, 1.411], [0.587, 6.527, 3.7], [8.053, 5.083, 10.825], [7.878, 3.978, 0.688], [0.413, 8.335, 1.735], [1.783, 8.446, 12.05], [11.738, 9.021, 11.996], [12.386, 6.494, 0.032], [10.972, 6.663, 2.211]], "Si": [[1.418, 3.424, 3.167], [0.329, 8.079, 0.126], [11.878, 5.376, 9.331], [4.576, 12.226, 8.062], [10.996, 8.462, 5.481], [7.851, 10.658, 8.963], [3.694, 11.11, 6.228], [8.893, 4.495, 12.066], [11.192, 5.743, 0.892], [5.299, 3.563, 7.253], [1.306, 10.465, 9.439], [9.771, 11.868, 5.941], [11.265, 0.803, 1.508], [10.924, 2.485, 4.383], [8.509, 0.582, 11.481], [7.932, 7.692, 4.842], [7.907, 5.093, 9.172], [0.013, 2.025, 7.91], [5.606, 10.758, 9.485], [3.688, 6.197, 4.006], [11.987, 11.675, 5.255], [5.91, 1.994, 3.084], [6.209, 9.14, 1.898], [11.222, 10.265, 11.006], [11.175, 3.88, 7.696], [7.176, 2.007, 5.105], [11.016, 4.564, 5.49], [7.216, 7.165, 2.721], [6.367, 10.856, 3.424], [0.586, 5.122, 4.606], [5.273, 3.027, 12.308], [6.174, 8.146, 6.438], [5.405, 11.758, 11.573], [8.926, 0.933, 1.219], [6.318, 1.299, 11.029], [1.577, 5.867, 9.346], [9.165, 12.39, 8.139], [11.766, 9.518, 8.789], [7.926, 2.884, 1.956], [9.974, 10.393, 2.189], [4.49, 4.633, 10.83], [4.611, 8.679, 9.957], [10.845, 7.423, 9.342], [2.916, 4.873, 2.183], [2.092, 0.99, 0.416], [2.522, 7.008, 7.495], [6.425, 8.056, 11.252], [6.789, 4.248, 5.492], [6.869, 10.023, 12.41], [8.037, 8.88, 7.554], [11.89, 11.477, 2.879], [9.042, 6.867, 8.056], [12.167, 7.528, 2.896], [4.996, 3.825, 2.03], [9.035, 9.664, 5.607], [2.218, 9.143, 6.387], [2.632, 9.51, 11.075], [9.028, 3.155, 8.385], [3.158, 3.176, 6.502], [5.579, 5.211, 8.85], [2.64, 12.471, 9.285], [8.396, 11.917, 2.881], [2.488, 5.35, 5.882], [2.182, 1.929, 4.777], [9.132, 0.963, 4.454], [9.845, 1.422, 9.805], [8.953, 10.79, 11.621], [7.674, 1.483, 7.382], [12.131, 1.263, 10.082], [5.884, 5.423, 3.578], [12.521, 9.782, 6.562], [3.32, 8.534, 4.302], [1.006, 2.581, 11.515], [4.862, 12.482, 2.788], [3.078, 12.388, 4.319], [9.747, 6.503, 5.845], [0.063, 1.328, 5.666], [5.77, 1.631, 8.636], [11.912, 2.893, 2.276], [5.2, 9.77, 5.126], [2.242, 2.22, 8.426], [2.454, 3.805, 10.093], [3.041, 11.861, 11.616], [0.324, 11.86, 11.113], [4.734, 7.229, 8.086]]}}, "run_times": ["melt and quenches on learned NEPs in LAMMPS, and an anneal on PET-MAD-S 1.6, 6 runs (114 to 120 atoms): 4,123 to 5,601 s each on 4 vCPUs (AMD EPYC).", "r²SCAN+rVV10 relaxation in VASP, 6 runs (114 to 120 atoms): 715 to 2,314 s each on 16 vCPUs (AMD EPYC).", "r²SCAN response to a field in VASP, 4 runs (114 to 120 atoms): 1,609 to 2,254 s each on 16 vCPUs (AMD EPYC).", "r²SCAN+rVV10 force constants in VASP, 4 runs (114 to 120 atoms): 877 to 1,427 s each on 16 vCPUs (AMD EPYC, Intel Xeon).", "r²SCAN+rVV10 elastic constants in VASP, 6 runs (114 to 120 atoms): 1,244 to 2,310 s each on 16 vCPUs (AMD EPYC).", "HSE06 levels in VASP, 4 runs (114 to 120 atoms): 103 to 400 s each on 16 vCPUs (AMD EPYC, Intel Xeon).", "r²SCAN optical spectrum in VASP, 4 runs (114 to 120 atoms): 658 to 1,152 s each on 16 vCPUs (AMD EPYC)."]}